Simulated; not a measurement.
{"formula": "Tl2SeO4", "space_group": "Pnma", "property": "the elastic constants, and the bulk, shear and Young's moduli", "method": {"name": "small strains, starting from the crystal as relaxed in PBE", "program": "our DFT code", "run_in": "PBE", "as_run": ["Our DFT code strained the relaxed crystal, in PBE."], "in_general": "The cell is strained slightly along each independent direction, its atoms are relaxed, and the elastic constants are read from the stresses, in the ground state's own method and magnetic order. The moduli are Hill's means for a dense polycrystal at 0 K. They say how a perfect crystal gives at first, and nothing of when it yields or breaks. Our DFT code, VASP or ABINIT gives the forces and stresses, and our own scripts fit the constants to them. Outside our DFT code they also relax the atoms, and they correct VASP's stress for its cutoff."}, "notes": ["Our DFT code strained the relaxed crystal, in PBE."], "caution": "Some of these results are doubtful; see the notes after them.", "values": {"bulk_modulus_in_GPa": null, "shear_modulus_in_GPa": null, "Young's_modulus_in_GPa": null}, "structure": {"cell": {"a": 8.367, "b": 6.487, "c": 11.071}, "sites": [["Tl", "4c", -0.0799, 0.25, 0.1816], ["Tl", "4c", 0.3437, 0.25, 0.948], ["Se", "4c", 0.3431, 0.25, 0.6373], ["O", "4c", 0.1935, 0.25, 0.5372], ["O", "4c", 0.5159, 0.25, 0.561], ["O", "8d", 0.3337, 0.0423, 0.7279]], "relaxed_in": "PBE", "starting_structure": "a measured one from the Crystallography Open Database"}, "notes_on_the_results": {"notes": ["Stiffness: a strain of about 1% moves atoms by up to 0.46 Å, too far for the stresses to be taken as linear in it, so there are no reliable elastic constants. The crystal is very soft along that motion, or unstable. Atoms of the site O1 move furthest, one of them roughly along b, under the strain ε₃ = +1%, ε₆ = −1.5% (x along a and y in the plane of a and b).", "A linear fit to the stresses all the same gives, in GPa, C₁₁ = 36.3, C₁₂ = 11.7, C₁₃ = 9.2, C₂₂ = 22.9, C₂₃ = 10.2, C₃₃ = 14.3, C₄₄ = −5.6, C₅₅ = 3.7, C₆₆ = −14.5 (atoms relaxed under strains of about 1%, x along a and y in the plane of a and b). By those the crystal would be mechanically unstable. These numbers may be far off, and don't count as results."]}, "run_times": {"this_calculation": ["Our DFT code, PBE relaxation in a fixed cell for the elastic constants, 6 runs (28 atoms, 36 k-points): from 25 s (6 steps) to 79 s (8 steps) on 16 vCPUs, summing to 3.5 min."]}}